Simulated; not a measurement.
{"formula": "Sr2Rh3AgBi4", "space_group": "P-4m2", "property": "Bader charges", "method": {"name": "r²SCAN+rVV10, with Bader's analysis of the density", "program": "our DFT code", "known_error": "In our tests on over 100 crystals, our DFT code's and VASP's mean charges of an element differed by 0.01 e in the median, and by about 0.3 e at most, in perchlorates, where our DFT code's match a calculation with all the electrons."}, "notes": ["Sites are numbered by element in the order of the structure's list, and are given only where an element's atoms differ by 0.05 e or more.", "A Bader charge is not an oxidation state: in a salt it's usually smaller, and in an alloy it also counts how the atoms share the space.", "Our own script averages the atoms' charges, and gives any maximum of the density on a bond between two like atoms of a non-metal or metalloid to those atoms.", "Electrons between the atoms, as in an electride, count as an atom's unless the density has a maximum there.", "The values leave out spin–orbit coupling."], "values": {"mean_charges_e": {"Sr": 1.42, "Rh": -0.77, "Ag": -0.27, "Bi": -0.06}, "charges_of_unlike_sites_e": {"Rh1": -0.68, "Rh2": -0.82, "Bi1": 0.06, "Bi2": 0.05, "Bi3": -0.18}, "mean_basin_volumes_Å3": {"Sr": 20.2, "Rh": 23.9, "Ag": 22.1, "Bi": 28.0}}, "structure": {"cell": {"a": 4.8, "c": 10.689}, "sites": [["Sr", "2g", 0, 0.5, 0.2466], ["Rh", "1a", 0, 0, 0], ["Rh", "2g", 0, 0.5, 0.6188], ["Ag", "1b", 0.5, 0.5, 0], ["Bi", "1c", 0.5, 0.5, 0.5], ["Bi", "1d", 0, 0, 0.5], ["Bi", "2g", 0, 0.5, 0.8665]], "relaxed_in": "r²SCAN+rVV10", "starting_structure": "a calculated one from the Alexandria database"}, "ground_state": {"method": "r²SCAN+rVV10", "program": "our DFT code", "energy_above_hull_meV_per_atom": 81, "magnetic_order": "none"}, "run_times": {"this_property": ["Our DFT code, r²SCAN+rVV10 single point with Bader charges (10 atoms, 384 k-points): 41 s on 4 vCPUs (AMD EPYC)."]}}